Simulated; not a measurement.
{"formula": "SrPdVO5", "space_group": "P-1", "property": "relaxed structure and formation energy", "method": {"name": "r²SCAN", "program": "dft", "known_error": "On oxides and halides in our tests, it missed measured formation enthalpies by 0.07 eV per atom and volumes by 1% on average. Its competing phases and elements may have used any of our builds. Put on one zero, their energies agreed within 0.13 meV per atom in nine of ten, but about one magnetic run in fifty ended in another state."}, "notes": ["A learned potential took the relaxation's first steps, and DFT finished it. No distortion of lower symmetry was looked for, except any that an order of spins or orbitals brings, so the crystal may be unstable against one.", "The hull is built from a list of measured and predicted phases of these elements, in the same method. Most of those were relaxed by a learned potential and then loosely by DFT, which in a few left the potential's cell as it was.", "In our tests the cohesive energies of 22 transition metals missed by 0.4 eV per atom on average, and a compound carries its elements' errors in proportion.", "A label such as Pd1 counts that element's sites, in the structure's order.", "Our list of phases has no other structure of this formula, so none was compared.", "Its gap is called direct or indirect in the zone of the magnetic cell, which is twice as large as the crystal's primitive cell and folds its bands.", "r²SCAN can choose the wrong magnetic order, or give one to a crystal that really has none."], "caution": "Some of these results are doubtful; see the notes after them.", "values": {"formation_energy_eV_per_atom": -2.167, "energy_above_hull_meV_per_atom": 78, "cohesive_energy_eV_per_atom": 5.26, "band_gap_eV": 0.73, "gap_is_direct": false, "least_direct_gap_eV": 0.76, "density_g_per_cm3": 4.99, "volume_Å3_per_atom": 13.52, "magnetic_order": "antiferromagnetic", "kind_of_order_is_decided_in_this_method": true, "net_moment_μB_per_formula_unit": 0.0, "dimensions_of_bonding": 3, "is_polar": false, "nearest_neighbours_Å": {"V–O": 1.67, "Pd–O": 1.89, "Sr–O": 2.52}, "neighbours": {"Sr": "8 O at 2.52 to 2.79 Å", "Pd1": "6 O (2 at 1.96, 2 at 2.12 and 2 at 2.28 Å) [PdO₆ octahedron, uneven bonds, angles 78 to 102°]", "Pd2": "4 O (2 at 1.89 and 2 at 2.04 Å) [PdO₄ square]", "V": "4 O (1 at 1.67, 2 at 1.72 and 1 at 1.75 Å) [VO₄ tetrahedron, angles 105 to 113°]", "O1": "2 Pd at 1.89 and 1.96 Å (133° apart) and 1 Sr at 2.52 Å", "O2 and O5": "1 V at 1.72 to 1.75 Å, 1 Pd at 2.12 to 2.28 Å and 2 Sr at 2.54 to 2.79 Å", "O3": "1 V at 1.72 Å, 1 Pd at 2.04 Å (V–O–Pd 140°) and 1 Sr at 2.66 Å", "O4": "1 V at 1.67 Å and 2 Sr at 2.52 and 2.54 Å"}, "shortest_distances_of_other_pairs_Å": {"Sr–V": 3.34, "Sr–Pd": 3.5, "Pd–Pd": 3.53, "Pd–V": 3.53}, "lowest_mixture_of_other_formulas": [{"formula": "Sr2V2O7", "space_group": "P-1", "share_of_atoms": 0.688, "formation_energy_eV_per_atom": -3.033, "structure_is_from": "the Materials Project"}, {"formula": "Pd2O3", "space_group": "Cmmm", "share_of_atoms": 0.312, "formation_energy_eV_per_atom": -0.51, "structure_is_from": "OQMD"}], "energy_above_that_mixture_meV_per_atom": 78}, "structure": {"cell": {"a": 5.821, "b": 6.175, "c": 7.053, "alpha": 107.26, "beta": 97.96, "gamma": 111.49}, "sites": [["Sr", "2i", 0.3467, 0.6828, 0.2273], ["Pd", "1a", 0, 0, 0], ["Pd", "1b", 0, 0, 0.5], ["V", "2i", 0.3308, 0.661, 0.7399], ["O", "2i", 0.0578, 0.9042, 0.2374], ["O", "2i", 0.0991, 0.6717, 0.865], ["O", "2i", 0.2588, 0.3626, 0.576], ["O", "2i", 0.3739, 0.8514, 0.6096], ["O", "2i", 0.391, 0.255, 0.0688]], "relaxed_in": "r²SCAN", "before_relaxation": {"source": "a calculated one from the Alexandria database", "space_group": "C2/c", "cell": {"a": 6.786, "b": 10.576, "c": 7.053, "beta": 112.15}, "sites": [["Sr", "4e", 0, 0.3254, 0.25], ["Pd", "4a", 0, 0, 0], ["V", "4e", 0, 0.6474, 0.25], ["O", "4e", 0, 0.0748, 0.25], ["O", "8f", 0.1174, 0.2587, 0.6239], ["O", "8f", 0.1844, 0.4553, 0.9287]]}}, "notes_on_the_results": {"notes": ["The crystal's relaxation began in space group C2/c with 16 atoms in the primitive cell, and didn't keep that symmetry.", "Through its 8 O, Sr shares edges with 3 Sr, 2 Pd and 2 V, and corners with 3 Pd and 3 V. Through its 6 O, Pd1 shares edges with 4 Sr, and corners with 2 Sr, 2 Pd (Pd–O–Pd 133°) and 4 V. Through its 4 O, Pd2 shares corners with 4 Sr, 2 Pd (Pd–O–Pd 133°) and 2 V. Through its 4 O, V shares edges with 2 Sr, and corners with 3 Sr and 3 Pd.", "The formation energy is relative to fcc Sr (ferromagnetic in r²SCAN, unlike the real metal; the moments lower that metal by about 8 meV per Sr atom), fcc Pd (ferromagnetic in r²SCAN, unlike the real metal; the moments lower that metal by about 10 meV per Pd atom), bcc V and O₂ molecules.", "Against the structure on which the magnetic orders were first compared, the lowest one's relaxation strains the crystal by up to 5.7% and shifts atoms by up to 0.29 Å.", "Without a U, the gap in r²SCAN of a compound with moments on an open d shell can be several times too narrow."]}, "run_times": {"relaxation_and_ground_state": ["The learned potential PET-OMat, first guess at the structure, which DFT may not use (16 atoms): 10 s on 4 vCPUs (AMD EPYC).", "r²SCAN single point, 2 runs (16 atoms): 16 s (45 k-points, spin-polarised) and 16 s (144 k-points, light settings) on 4 vCPUs (AMD EPYC).", "r²SCAN single point, 23 runs (spin-polarised): from 10 s (16 atoms, 144 k-points, light settings) to 86 s (64 atoms, 48 k-points, light settings) on 16 vCPUs (AMD EPYC), summing to 13 min.", "r²SCAN relaxation, 6 runs (spin-polarised): from 23 s (16 atoms, 180 k-points, 4 steps) to 5.5 min (32 atoms, 256 k-points, 6 steps) on 16 vCPUs (AMD EPYC), summing to 16 min.", "r²SCAN single point (16 atoms, 144 k-points, spin-polarised, light settings): 42 s on 16 vCPUs (AMD EPYC).", "r²SCAN single point with band energies, 2 runs (32 atoms, 256 k-points, spin-polarised): 3.1 min (bands at 61 k-points) and 3.8 min (bands at 214 k-points) on 16 vCPUs (AMD EPYC).", "Together these used 10 vCPU-hours."]}}